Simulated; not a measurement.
{"formula": "YAgZn", "space_group": "P6_3/mmc", "property": "electric field gradients and quadrupole couplings", "method": {"name": "r²SCAN", "program": "dft", "known_error": "In our tests on 74 crystals, 83 quadrupole couplings of various elements lay typically 10% from the measured ones, and within 25% four times in five, though small ones can be far off."}, "notes": ["The gradients are for atoms at rest. Vzz is the tensor's principal value of largest size. A coupling is the size of eQVzz/h, for the isotope's tabulated quadrupole moment Q (Stone, IAEA, INDC(NDS)-0833, 2021)."], "caution": "Some of these results are doubtful; see the notes after them.", "structure": {"cell": {"a": 4.562, "c": 6.989}, "sites": [["Y", "2a", 0, 0, 0], ["Ag", "2c", "1/3", "2/3", 0.25], ["Zn", "2d", "1/3", "2/3", 0.75]], "relaxed_in": "r²SCAN", "starting_structure": "a calculated one, made by putting other elements into a structure from the Materials Project or the Crystallography Open Database and relaxing it with the learned potential PET-OMat"}, "values": {"sites": {"Y": {"Vzz_1e21_V_per_m2": -2.07, "asymmetry": 0.0}, "Ag": {"Vzz_1e21_V_per_m2": 14.3, "asymmetry": 0.0}, "Zn": {"Vzz_1e21_V_per_m2": 9.29, "asymmetry": 0.0, "Vzz_axis": "along c", "isotope": "67Zn", "quadrupole_coupling_size_MHz": 27.4, "highest_NQR_line_MHz": 8.22}}}, "ground_state": {"method": "r²SCAN", "program": "dft", "energy_above_hull_meV_per_atom": 38, "magnetic_order": "none"}, "notes_on_the_results": {"notes": ["At Y and Ag, a coarser mesh of k-points may change the gradient by up to a quarter, or by 0.04 × 10²¹ V/m² where it is small."]}, "run_times": {"this_property": ["r²SCAN single point with electric field gradients (6 atoms, 3,888 k-points): 8 s on 16 vCPUs (AMD EPYC).", "r²SCAN single point with electric field gradients (6 atoms, 1,764 k-points): 16 s on 4 vCPUs (AMD EPYC).", "Together these used 3.2 vCPU-minutes."]}}